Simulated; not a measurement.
{"formula": "Mg2FeI6", "space_group": "C2/m", "property": "refractive index and optical absorption", "method": {"name": "r²SCAN+U+rVV10 by independent particles, moved to HSE06's gap, without excitons, local fields, phonons or spin–orbit coupling", "program": "dft", "known_error": "We have no test on magnets, and in our tests on 54 other crystals with direct gaps over 1.2 eV, it missed the refractive index measured below the gap by 3% on average."}, "notes": ["In a magnet one shift for all transitions is crude, and those within an ion's own shell, which colour many such crystals, are missing. Local fields would lower the index and the absorption most for light polarised perpendicular to its layers. In our tests on four layered semiconductors, that index less the one within the layers was 0.2 to 0.6 too high, so a large birefringence may be half the real one, and a small one many times too small or of the wrong sign. If p, d or f levels of I form a band edge, spin–orbit coupling mixes them, which can brighten a weak or forbidden transition, though not one that parity forbids, and can shrink the spread between polarisations.", "Spin–orbit coupling, which is left out, narrows the band gap by an estimated 0.25 eV, and may move the onsets by as much.", "The onsets share the error of HSE06's gap. In our tests on 44 magnetic insulators of 3d metals, HSE06 missed the measured gap, mostly an edge of absorption, by 0.7 eV on average, and was usually too wide.", "The remaining notes are on the crystal's structure and ground state.", "In our tests on five chlorides and bromides, the gap in r²SCAN with a U was up to 1.5 eV too narrow.", "With spin–orbit coupling a gap in r²SCAN+U+rVV10 is usually too narrow, so it needn't be nearer the real one than the gap without.", "r²SCAN+U+rVV10 can choose the wrong magnetic order, or give one to a crystal that really has none.", "With a U, an order of the d orbitals can distort a crystal far more than it really does."], "caution": "The crystal's structure or ground state is in some doubt; see the notes after the results.", "structure": {"cell": {"a": 7.162, "b": 12.336, "c": 6.855, "beta": 90.06}, "sites": [["Mg", "4g", 0, 0.3337, 0], ["Fe", "2a", 0, 0, 0], ["I", "4i", 0.3291, 0, 0.7586], ["I", "8j", 0.1643, 0.1639, 0.2414]], "relaxed_in": "r²SCAN+U+rVV10 (U = 2.5 eV on Fe)", "starting_structure": "a calculated one from the Alexandria database"}, "values": {"refractive_index_at_long_wavelengths": 2.09, "electronic_permittivity": 4.39, "refractive_index_at_589_nm": 2.17, "refractive_index_at_589_nm_by_polarisation": {"at 4° from c": 2.13, "nearly perpendicular to the bc plane": 2.18, "along b": 2.2}, "birefringence_at_long_wavelengths": 0.059, "birefringence_at_589_nm": 0.073, "abbe_number": 20, "onset_of_direct_absorption_at_1_per_μm_eV": 3.36, "onset_above_band_gap_eV": 0.07, "onset_of_direct_absorption_at_10_per_μm_eV": 4.67, "direct_absorption_at_589_nm_per_μm": 0, "efficiency_of_an_ideal_solar_cell_0.5_μm_thick_by_direct_absorption_percent": 1.8}, "ground_state": {"method": "r²SCAN+U+rVV10", "program": "dft", "energy_above_hull_meV_per_atom": 2, "magnetic_order": "antiferromagnetic"}, "notes_on_the_results": {"notes": ["Every transition is moved up by 0.68 eV, which makes the least direct gap 3.34 eV, as in HSE06. The band gap in HSE06 is 3.30 eV, and without phonons nothing is absorbed between the two.", "The transition across r²SCAN+U+rVV10's least direct gap is weak: its Kane energy 2|p|²/m is 0.06 eV, as a mean over polarisations. The first transition at that point whose mean Kane energy is 1 eV or more lies 2.65 eV higher.", "Some polarisation reaches 1 per μm at 3.34 eV, and at 3.63 eV all of them do, a spread of 0.29 eV. The first polarisation lies at 26° from a and the last at 17° from a, 18° apart.", "Up to 10 eV, the mean ε₂, smoothed by 0.1 eV, has a peak of 8.7 at 8.1 eV.", "The remaining notes are on the crystal's structure and ground state.", "The crystal's structure is within 0.1 Å of space group P-31m.", "The crystal's relaxation began in space group P-31m with 9 atoms in the primitive cell, and didn't keep that symmetry.", "The ground state's band edges weren't searched for again with spin–orbit coupling, so its gap with that may be too wide."]}, "run_times": {"this_property": ["HSE06 single point with band energies (18 atoms, 12 k-points, bands at 9 k-points, spin-polarised): 74 s on 32 vCPUs (AMD EPYC).", "r²SCAN+U+rVV10 single point with independent-particle optics (18 atoms, 80 k-points, 40-point k-mesh for the optics, 252 bands, k·p interpolation between the k-points, spin-polarised): 4.0 min on 16 vCPUs (Intel Xeon).", "r²SCAN+U+rVV10 single point with independent-particle optics (18 atoms, 80 k-points, 1 k-point for the optics, 53 empty bands, spin-polarised): 44 min on 16 vCPUs (Intel Xeon).", "Together these used 13 vCPU-hours."]}}